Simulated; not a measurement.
{"formula": "V2Mn4Ga3", "space_group": "P-3m1", "property": "magnetic ground state among collinear orders", "method": {"name": "r²SCAN", "program": "dft", "known_error": "On metals of V to Ni other than oxides and halides in our tests, it told rightly whether a magnet has a net moment or is an antiferromagnet in 82 of 96, made strong magnets' net moments 14% too large on average, and gave moments to 13 of 22 that have no magnetic order. Its competing phases and elements may have used any of our builds. Put on one zero, their energies agreed within 0.13 meV per atom in nine of ten, but about one magnetic run in fifty ended in another state."}, "notes": ["The moments are spins alone, and a site's is that within a sphere whose radius is about 0.4 of its atom's shortest bond.", "A label such as Mn1 counts that element's sites, in the structure's order.", "Plain r²SCAN's moments in the antiferromagnetic metals that we tested were about right where the measured ones are large, but 1 to 2 μB too high where those are about 2 μB or less. Plain r²SCAN also gives moments, small or large, to many metals that have no magnetic order.", "r²SCAN's large moments on Mn made several metals' volumes over 5% too large in our tests."], "caution": "Some of these results are doubtful; see the notes after them.", "structure": {"cell": {"a": 4.294, "c": 7.932}, "sites": [["V", "2d", "1/3", "2/3", 0.2207], ["Mn", "2c", 0, 0, 0.3292], ["Mn", "2d", "1/3", "2/3", 0.8941], ["Ga", "1a", 0, 0, 0], ["Ga", "2d", "1/3", "2/3", 0.5736]], "relaxed_in": "r²SCAN", "starting_structure": "a calculated one from the Alexandria database"}, "values": {"magnetic_order": "antiferromagnetic", "kind_of_order_is_decided_in_this_method": true, "net_moment_μB_per_formula_unit": 0.0, "site_moments_μB": {"V": [1.95, -1.95], "Mn1": [3.44, -3.44], "Mn2": [3.35, -3.35], "Ga2": [0.04, -0.04]}, "list_of_orders": [{"order": "the ground state's order (spins opposed in all of the Mn2–V pairs at 2.60 Å, all of the Mn1–V pairs at 2.62 Å and all of the Mn1–Mn1 pairs at 2.75 Å)", "energy_meV_per_magnetic_atom": -67}, {"order": "Mn opposed to V (spins opposed in all of the Mn2–V pairs at 2.60 Å, all of the Mn1–V pairs at 2.62 Å and none of the Mn1–Mn1 pairs at 2.75 Å)", "energy_meV_per_magnetic_atom": 0}, {"order": "spins opposed in none of the Mn2–V pairs at 2.60 Å, all of the Mn1–V pairs at 2.62 Å and all of the Mn1–Mn1 pairs at 2.75 Å", "energy_meV_per_magnetic_atom": 66}]}, "ground_state": {"method": "r²SCAN", "program": "dft", "energy_above_hull_meV_per_atom": 43}, "notes_on_the_results": {"notes": ["By their coarse meshes of k-points, the list's energies can be several meV off.", "Spins are opposed in all of the Mn2–V pairs at 2.59 Å and in all of the Mn1–V pairs at 2.62 Å.", "This is the lowest state found from 42 collinear starts. The list's distances and energies, per V or Mn atom, are from rougher runs with fewer k-points, on the structure relaxed from parallel spins. With the two compared states relaxed and with the full k-points, this state lies 68 meV per V or Mn atom below the state that parallel spins led to. Some spins of a parallel start turned over by themselves, so there is no relaxed parallel state to compare with. The list leaves out further states, from +100 up."]}}